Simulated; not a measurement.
{"formula": "TlCu2MoCl8", "space_group": "P-1", "property": "Bader charges", "method": {"name": "r²SCAN+U+rVV10 (U = 2.7 eV on Mo), with Bader's analysis of the density", "program": "our DFT code", "known_error": "In our tests on over 100 crystals, our DFT code's and VASP's mean charges of an element differed by 0.01 e in the median, and by about 0.3 e at most, in perchlorates, where our DFT code's match a calculation with all the electrons."}, "notes": ["Sites are numbered by element in the order of the structure's list, and are given only where an element's atoms differ by 0.05 e or more.", "A Bader charge is not an oxidation state: in a salt it's usually smaller, and in an alloy it also counts how the atoms share the space.", "Our own script averages the atoms' charges, and gives any maximum of the density on a bond between two like atoms of a non-metal or metalloid to those atoms.", "The values leave out spin–orbit coupling.", "The remaining notes are on the crystal's structure and ground state.", "r²SCAN binds monovalent Cu in halides too weakly against divalent Cu and the metal, by 0.3 to 0.5 eV for each Cu atom in our tests against measurement. So it makes the real CuCl, CuBr and CuI unstable, and halides with less Cu too stable.", "r²SCAN+U+rVV10 can choose the wrong magnetic order, or give one to a crystal that really has none."], "caution": "The crystal's structure or ground state is in some doubt; see the notes after the results.", "structure": {"cell": {"a": 5.988, "b": 6.436, "c": 8.193, "alpha": 73.38, "beta": 79.71, "gamma": 84.42}, "sites": [["Tl", "1a", 0, 0, 0], ["Cu", "2i", 0.4636, 0.5316, 0.8166], ["Mo", "1g", 0, 0.5, 0.5], ["Cl", "2i", 0.08, 0.52, 0.7794], ["Cl", "2i", 0.1613, 0.8373, 0.3664], ["Cl", "2i", 0.3608, 0.3097, 0.4528], ["Cl", "2i", 0.5142, 0.7672, 0.9658]], "relaxed_in": "r²SCAN+U+rVV10 (U = 2.7 eV on Mo)", "starting_structure": "a calculated one from the Alexandria database"}, "values": {"mean_charges_e": {"Tl": 0.8, "Cu": 0.86, "Mo": 1.97, "Cl": -0.56}, "charges_of_unlike_sites_e": {"Cl1": -0.61, "Cl2": -0.54, "Cl3": -0.53, "Cl4": -0.56}, "mean_basin_volumes_Å3": {"Tl": 31.7, "Cu": 13.2, "Mo": 12.5, "Cl": 27.8}}, "ground_state": {"method": "r²SCAN+U+rVV10", "program": "our DFT code", "energy_above_hull_meV_per_atom": 86, "magnetic_order": "antiferromagnetic"}, "notes_on_the_results": {"notes": ["The remaining notes are on the crystal's structure and ground state.", "The gap in r²SCAN+U+rVV10 may be too narrow, but a U on Mo or W can also open a gap in a crystal that is really a metal."]}, "run_times": {"this_property": ["Our DFT code, r²SCAN+U+rVV10 single point with Bader charges (24 atoms, 80 k-points, spin-polarised): 2.1 min on 16 vCPUs (Intel Xeon)."]}}